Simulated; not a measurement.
{"formula": "La2Nb2O5S2", "space_group": "I4/mmm", "property": "relaxed structure and formation energy", "method": {"name": "r²SCAN", "program": "dft", "known_error": "On oxides and halides in our tests, it missed measured formation enthalpies by 0.07 eV per atom and volumes by 1% on average. Its competing phases and elements may have used any of our builds. Put on one zero, their energies agreed within 0.13 meV per atom in nine of ten, but about one magnetic run in fifty ended in another state."}, "notes": ["A learned potential took the relaxation's first steps, and DFT finished it. No distortion of lower symmetry was looked for, except any that an order of spins or orbitals brings, so the crystal may be unstable against one.", "The hull is built from a list of measured and predicted phases of these elements, in the same method. Most of those were relaxed by a learned potential and then loosely by DFT, which in a few left the potential's cell as it was.", "In our tests the cohesive energies of 22 transition metals missed by 0.4 eV per atom on average, and a compound carries its elements' errors in proportion.", "The states at the Fermi level are averaged over about 0.1 eV.", "A label such as O1 counts that element's sites, in the structure's order.", "Our list of phases has no other structure of this formula, so none was compared.", "Without a U, r²SCAN can turn an insulating oxide or halide with moments into a metal.", "r²SCAN can give a metal moments that are too large, or that the real one lacks, and can choose the wrong order."], "caution": "Some of these results are doubtful; see the notes after them.", "values": {"formation_energy_eV_per_atom": -2.877, "energy_above_hull_meV_per_atom": 93, "cohesive_energy_eV_per_atom": 6.59, "band_gap_eV": 0.0, "states_at_fermi_level_per_eV_per_atom": 0.19, "unenhanced_sommerfeld_coefficient_mJ_per_K2_per_mol_of_atoms": 0.45, "density_g_per_cm3": 5.34, "volume_Å3_per_atom": 17.19, "magnetic_order": "antiferromagnetic", "kind_of_order_is_decided_in_this_method": false, "net_moment_μB_per_formula_unit": 0.0, "dimensions_of_bonding": 3, "is_polar": false, "nearest_neighbours_Å": {"Nb–O": 1.89, "La–O": 2.58, "Nb–S": 2.72}, "neighbours": {"La": "4 O at 2.58 Å and 5 S (4 at 3.00 and 1 at 3.05 Å)", "Nb": "5 O (1 at 1.89 and 4 at 2.06 Å) and 1 S at 2.72 Å [NbO₅S octahedron, uneven bonds, angles 82 to 98°]", "O1": "2 Nb at 1.89 Å (180° apart)", "O2": "2 Nb at 2.06 Å (163° apart) and 2 La at 2.58 Å", "S": "1 Nb at 2.72 Å and 5 La (4 at 3.00 and 1 at 3.05 Å)"}, "shortest_distances_of_other_pairs_Å": {"La–Nb": 3.44, "Nb–Nb": 3.77}, "lowest_mixture_of_other_formulas": [{"formula": "LaNbO4", "space_group": "C2/c", "share_of_atoms": 0.569, "formation_energy_eV_per_atom": -3.424, "structure_is_from": "the Materials Project"}, {"formula": "La8Nb7S22", "space_group": "Ccc2", "share_of_atoms": 0.295, "formation_energy_eV_per_atom": -2.033, "structure_is_from": "the Materials Project"}, {"formula": "LaNb3O6", "space_group": "P-62m", "share_of_atoms": 0.104, "formation_energy_eV_per_atom": -2.992, "structure_is_from": "our own calculations"}, {"formula": "La2O2S", "space_group": "P-3m1", "share_of_atoms": 0.032, "formation_energy_eV_per_atom": -3.46, "structure_is_from": "the Materials Project"}], "energy_above_that_mixture_meV_per_atom": 93}, "structure": {"cell": {"a": 4.068, "c": 22.856}, "sites": [["La", "4e", 0, 0, 0.3351], ["Nb", "4e", 0, 0, 0.0826], ["O", "2a", 0, 0, 0], ["O", "8g", 0, 0.5, 0.0958], ["S", "4e", 0, 0, 0.2016]], "relaxed_in": "r²SCAN", "before_relaxation": {"source": "a calculated one from the Alexandria database", "space_group": "I4/mmm", "cell": {"a": 4.107, "c": 22.785}, "sites": [["La", "4e", 0, 0, 0.3351], ["Nb", "4e", 0, 0, 0.0842], ["O", "2a", 0, 0, 0], ["O", "8g", 0, 0.5, 0.0961], ["S", "4e", 0, 0, 0.2022]]}}, "notes_on_the_results": {"notes": ["Through its 4 O and 5 S, La shares faces with 4 La and 4 Nb, edges with 4 La, and corners with 4 La and 1 Nb. Through its 5 O and 1 S, Nb shares faces with 4 La, and corners with 1 La and 5 Nb (Nb–O–Nb 163 to 180°).", "The formation energy is relative to double hcp La, bcc Nb, O₂ molecules and orthorhombic S₈.", "The magnetic order is undecided, since the lowest states are too close to rank with confidence.", "Its electrons could fill whole bands, but these overlap the next by at least 1.20 eV."]}, "run_times": {"relaxation_and_ground_state": ["The learned potential PET-MAD, first guess at the structure, which DFT may not use (11 atoms): 13 s on 4 vCPUs (AMD EPYC).", "r²SCAN single point, 8 runs: from 6 s (11 atoms, 100 k-points, light settings) to 22 s (11 atoms, 100 k-points, spin-polarised, light settings) on 4 vCPUs, summing to 2.0 min.", "r²SCAN single point, 7 runs (spin-polarised): from 8 s (22 atoms, 64 k-points, light settings) to 25 s (22 atoms, 288 k-points) on 16 vCPUs (AMD EPYC), summing to 94 s.", "r²SCAN relaxation, 3 runs (spin-polarised): from 12 s (11 atoms, 243 k-points, 6 steps) to 62 s (22 atoms, 288 k-points, 7 steps) on 16 vCPUs (AMD EPYC), summing to 1.8 min.", "r²SCAN single point with band energies (22 atoms, 288 k-points, bands at 70 k-points, spin-polarised): 26 s on 16 vCPUs (AMD EPYC).", "Together these used 69 vCPU-minutes."]}}